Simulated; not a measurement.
{"formula": "PrPdSb", "space_group": "P6_3/mmc", "property": "Bader charges", "method": {"name": "r²SCAN, with Bader's analysis of the density", "program": "our DFT code", "known_error": "In our tests on ten compounds of lanthanides with 4f in the core, our DFT code's charge on the lanthanide was 0.03 to 0.08 e higher than VASP's, and no other element's differed by more."}, "notes": ["A Bader charge is not an oxidation state: in a salt it's usually smaller, and in an alloy it also counts how the atoms share the space.", "Our own script averages the atoms' charges, and gives any maximum of the density on a bond between two like atoms of a non-metal or metalloid to those atoms.", "Electrons between the atoms, as in an electride, count as an atom's unless the density has a maximum there.", "The values leave out spin–orbit coupling.", "The remaining notes are on the crystal's structure and ground state.", "A real form can lie above another if it is made at high pressure or temperature. DFT can also misrank two forms, as r²SCAN puts rutile above anatase, and hcp Co above bcc.", "Pr is calculated as trivalent, with its 4f electrons held in the core, so their moment and levels are left out. Its PAW file is pslibrary's, regenerated with an added f projector that was set by agreement with VASP.", "The ground state's values with spin–orbit coupling are our DFT code's without it, plus the changes that VASP finds in r²SCAN, since our DFT code can't add it with our PAW files that hold 4f electrons in the core."], "values": {"mean_charges_e": {"Pr": 1.64, "Pd": -0.86, "Sb": -0.79}, "mean_basin_volumes_Å3": {"Pr": 21.4, "Pd": 23.6, "Sb": 29.6}}, "structure": {"cell": {"a": 4.597, "c": 8.149}, "sites": [["Pr", "2a", 0, 0, 0], ["Pd", "2c", "1/3", "2/3", 0.25], ["Sb", "2d", "1/3", "2/3", 0.75]], "relaxed_in": "r²SCAN", "starting_structure": "a calculated one from the Materials Project"}, "ground_state": {"method": "r²SCAN", "program": "our DFT code", "energy_above_hull_meV_per_atom": 16, "magnetic_order_without_4f_moments": "none"}, "notes_on_the_results": {"notes": ["The remaining notes are on the crystal's structure and ground state.", "The crystal lies 16 meV per atom above another structure of this formula, one built by analogy with a form of PrPdBi, in space group F-43m."]}, "run_times": {"this_property": ["Our DFT code, r²SCAN single point with Bader charges (6 atoms, 726 k-points): 22 s on 4 vCPUs (AMD EPYC)."]}}